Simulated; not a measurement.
{"material": "amorphous Sb₂₀Ge₁₄Se₆₆", "nominal_atomic_percent": {"Ge": 14.0, "Sb": 20.0, "Se": 66.0}, "how_its_cells_were_made": "A learned potential (a NEP) cooled 6 melts of about 100 atoms (starting temperature 1200 K) at 0.7 K/ps, under 0.3 GPa, and another, PET-MAD, annealed them. VASP, in r²SCAN+rVV10 without spin, then relaxed each glass's atoms and volume at 0 K. The melts were cooled under a load, which was chosen to bring six trial glasses near their measured densities. So fast a quench leaves more disorder than a real glass has, and the composition may really crystallise or unmix.", "cell": "Number 6 of 6. One cell's values scatter about the glass's.", "atoms_in_the_cell": {"Ge": 14, "Sb": 20, "Se": 66}, "structure": {"method": "A learned potential's quench, last relaxed in r²SCAN+rVV10 by our DFT code.", "cubic_cell_side_angstrom": 14.497, "positions_angstrom": {"Ge": [[4.44, 7.84, 8.57], [5.01, 11.29, 13.76], [13.62, 5.87, 12.11], [2.63, 9.46, 5.78], [0.04, 10.45, 3.1], [6.87, 0.63, 4.11], [2.69, 0.3, 9.99], [11.1, 14.19, 6.9], [6.74, 5.86, 0.84], [12.07, 4.15, 14.14], [6.12, 1.19, 9.89], [0.67, 12.54, 10.4], [1.65, 3.35, 4.94], [6.02, 6.71, 11.68]], "Sb": [[4.73, 12.18, 4.54], [0.81, 12.88, 0.4], [14.08, 9.49, 9.98], [11.27, 7.11, 9.03], [8.56, 12.06, 7.95], [0.86, 7.48, 0.85], [6.59, 8.82, 5.89], [9.22, 3.94, 2.0], [7.07, 12.85, 11.57], [5.08, 3.36, 2.55], [11.01, 13.29, 0.02], [14.06, 13.85, 4.11], [12.78, 3.04, 9.07], [10.28, 0.48, 10.4], [7.74, 5.49, 9.17], [7.6, 12.67, 1.81], [12.84, 4.22, 5.17], [1.41, 2.37, 1.01], [3.86, 3.33, 8.17], [10.67, 8.81, 5.7]], "Se": [[12.71, 11.61, 4.01], [0.85, 7.4, 12.72], [5.86, 10.7, 1.39], [5.58, 9.82, 8.07], [9.51, 10.79, 2.13], [11.01, 11.83, 7.09], [9.58, 6.46, 5.32], [5.07, 13.6, 13.22], [8.9, 0.28, 7.49], [13.66, 5.96, 9.73], [2.79, 0.94, 7.72], [6.88, 3.46, 0.52], [11.58, 9.15, 10.57], [3.8, 4.01, 5.62], [2.28, 7.93, 7.59], [11.26, 10.97, 13.37], [0.6, 5.37, 4.34], [14.24, 11.61, 8.43], [13.87, 3.56, 12.68], [9.48, 9.89, 0.02], [6.37, 2.55, 7.97], [5.94, 13.42, 9.23], [7.32, 2.89, 4.4], [7.18, 11.21, 5.1], [2.11, 1.58, 3.41], [11.95, 0.15, 12.55], [10.56, 3.15, 10.41], [13.26, 4.56, 1.68], [4.13, 1.84, 11.1], [11.57, 6.3, 13.2], [7.75, 1.21, 11.59], [12.58, 0.31, 8.66], [6.48, 4.45, 11.2], [3.9, 7.43, 10.81], [9.11, 9.02, 7.72], [13.58, 14.49, 1.6], [14.28, 11.12, 12.03], [2.98, 8.97, 1.09], [0.03, 2.51, 6.43], [6.29, 10.4, 11.98], [2.76, 10.43, 13.71], [2.6, 0.2, 0.02], [11.7, 0.51, 4.76], [0.68, 8.73, 4.58], [5.4, 14.38, 5.82], [8.89, 13.92, 3.7], [11.19, 3.94, 7.22], [9.35, 12.0, 10.54], [5.69, 0.07, 2.09], [0.52, 0.38, 10.96], [5.67, 6.04, 7.58], [3.04, 12.47, 10.21], [2.87, 11.74, 6.37], [10.27, 2.7, 14.36], [4.34, 8.84, 4.33], [13.66, 9.46, 1.13], [11.21, 5.95, 3.74], [12.53, 2.71, 3.07], [9.0, 6.41, 1.02], [1.76, 12.07, 2.72], [7.85, 7.7, 10.59], [5.6, 5.93, 2.9], [5.41, 7.17, 13.9], [3.26, 4.06, 0.58], [8.45, 13.59, 14.02], [12.74, 7.93, 7.05]]}}, "density": {"method": "The volume that VASP's r²SCAN+rVV10 gave after the learned potential's quench.", "known_error": "It was about 4% under the measured density in 32 chalcogenide glasses and films.", "g_per_cm3": 4.72}, "thermal_conductivity": {"method": "Calculated by the harmonic theory of Allen and Feldman, in r²SCAN+rVV10 without spin, by our plane-wave PAW DFT code. That relaxed the cell's atoms again at its volume, to 0.003 eV/Å, and found its force constants by perturbation theory, at 300 eV and Γ. They were interpolated to 4×4×4 wavevectors. The long-ranged forces of the Born charges are left out in this cell, where the filled and empty levels at that k-point, which may be a defect's, lie within 0.5 eV, and the levels there are smeared by 0.05 eV. A mode's diffusivity sums its couplings to the others by the heat flux, and we gave that sum's delta function a Gaussian's standard deviation of 0.37 meV, which is four spacings of the lower half of the modes. The modes have Bose–Einstein statistics, and the structure is frozen at every temperature. Anharmonicity, the long free paths of sound waves, any electrons' heat and a film's interfaces are left out.", "known_error": "It usually reads low, and it failed its check on changes. For about 35 chalcogenide glasses and films at room temperature, it gave a median of about 0.75 of the measured value, and 0.6 to 1.15 for eight in ten. Most bulk selenides read about 0.7, as did Ge₂Sb₂Te₅, the best-measured film, while one laboratory's films and two Te-rich glasses mostly read high. It followed the changes among bulk Ge–Ga–Se glasses, but among like tellurides it did worse than assuming none. Other temperatures are unchecked, and many such glasses soften or crystallise below 600 K.", "cautions": ["Some of these results are doubtful; see the notes after them."], "at_300_k_w_per_m_k": 0.15, "along_x_y_and_z_at_300_k_w_per_m_k": [0.153, 0.134, 0.162], "by_temperature_w_per_m_k": {"100 K": 0.137, "150 K": 0.144, "200 K": 0.147, "250 K": 0.149, "300 K": 0.15, "400 K": 0.151, "500 K": 0.151, "600 K": 0.151}, "notes_on_the_results": {"cautions": ["In this cell, some interpolated modes away from Γ are imaginary, and are left out."]}}, "run_times": ["r²SCAN+rVV10 relaxation, perturbation theory and Allen–Feldman sums in our DFT code (100 atoms): 1,124 s on 16 vCPUs (AMD EPYC)."]}